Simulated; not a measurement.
{"formula": "LaCuO3", "space_group": "Pbcm", "property": "dielectric response", "method": {"name": "r²SCAN perturbation theory, at 0 K", "program": "dft", "known_error": "In our tests against measurements, in r²SCAN, electronic permittivities over 5, in transition metals' compounds, were typically 16% too high (12 crystals), and static ones under 20 in those compounds were 13% off (10, mostly measured at room temperature)."}, "notes": ["In our tests on crystals that have gaps under 1.5 eV and no Pb or Bi, the electronic permittivity was up to 40% off.", "Our six compounds of Cu had electronic permittivities 15 to 38% too high.", "The indices and the reflectance, at normal incidence, hold well below the gap and above the vibrations, and the polarisability is by Clausius and Mossotti's relation. A single permittivity is a mean over directions, and the single index and the reflectance follow from the mean electronic permittivity. The principal indices are listed lowest first, and the birefringence is their spread.", "Tensors have x along a and y in the plane of a and b, and a Born tensor is that of the atom at its site's listed position, with a row for each direction of the field. An element's sites are numbered in the structure's order.", "The listed frequencies are harmonic, at Γ and transverse, with each degenerate set given once. Stability away from Γ wasn't calculated.", "The remaining notes are on the crystal's structure and ground state.", "In our tests on oxides and fluorides of Cu or Ag that is beyond divalent, the gap in r²SCAN was typically 45 to 65% narrower than HSE06's, which may itself be too wide."], "caution": "Some of these results are doubtful; see the notes after them.", "structure": {"cell": {"a": 4.028, "b": 12.725, "c": 5.422}, "sites": [["La", "4d", 0.2406, 0.0858, 0.25], ["Cu", "4d", 0.4008, 0.826, 0.25], ["O", "4c", 0.3856, 0.25, 0], ["O", "8e", 0.2464, 0.5848, 0.5175]], "relaxed_in": "r²SCAN", "starting_structure": "a calculated one from the Alexandria database"}, "values": {"static_permittivity": 13.9, "electronic_permittivity": 6.15, "ionic_permittivity": 7.73, "refractive_index": 2.48, "principal_refractive_indices": [2.178, 2.413, 2.809], "birefringence": 0.632, "reflectance_below_the_gap": 0.181, "electronic_polarisability_Å3_per_formula_unit": 10.5, "static_permittivity_tensor": [[13.3, 0, 0], [0, 13.2, 0], [0, 0, 15.2]], "electronic_permittivity_tensor": [[4.74, 0, 0], [0, 5.82, 0], [0, 0, 7.89]], "born_charges_e": [{"site": "La", "mean": 4.37, "tensor": [[4.43, 0.85, 0], [0.15, 4.5, 0], [0, 0, 4.19]]}, {"site": "Cu", "mean": 1.54, "tensor": [[0.55, -0.49, 0], [-0.95, 1.42, 0], [0, 0, 2.65]]}, {"site": "O1", "mean": -1.63, "tensor": [[-1.0, 0, 0], [0, -1.81, -0.16], [0, -0.75, -2.08]]}, {"site": "O2", "mean": -2.14, "tensor": [[-1.99, 0.07, -0.3], [-0.31, -2.06, -0.43], [-0.62, -0.62, -2.38]]}], "infrared_active_frequencies_cm-1": [68, 124, 146, 175, 177, 193, 231, 244, 252, 285, 305, 413, 422, 469, 507, 510, 513, 577, 607, 636, 664], "permittivity_that_each_adds": [0.0, 0.0, 1.69, 0.48, 1.15, 1.15, 0.32, 0.03, 0.17, 0.23, 1.0, 0.35, 0.08, 0.06, 0.01, 0.0, 0.04, 0.72, 0.06, 0.15, 0.06], "other_optical_frequencies_cm-1": [69, 87, 92, 107, 128, 133, 136, 155, 175, 188, 198, 198, 201, 219, 225, 243, 298, 300, 318, 331, 336, 355, 397, 400, 432, 439, 444, 471, 473, 512, 578, 595, 597, 610, 664, 675], "highest_polar_longitudinal_frequency_cm-1": 680}, "ground_state": {"method": "r²SCAN", "program": "dft", "energy_above_hull_meV_per_atom": 23, "magnetic_order": "none"}, "notes_on_the_results": {"notes": ["The k-mesh may be coarse for the vibrations. It wasn't refined further, since a small error in their forces would change the static permittivity by under 4%.", "The least direct gap is only 1.33 eV in r²SCAN, whose gaps are usually too narrow, so the electronic permittivity and the figures that grow with it may be too large. In our tests r²SCAN's ε∞ was 7% above measurement in GaAs, but 29% in Cu₂O, whose band edge has d states.", "Of the 7.73 that the ions add to the mean permittivity, 1.69 comes from the vibration at 146 cm⁻¹ (kinetic energy 45% Cu, 42% La and 13% O), 1.15 from that at 177 cm⁻¹ (37% La, 34% Cu and 29% O) and 1.15 from that at 193 cm⁻¹ (42% Cu, 34% La and 24% O). The polar vibrations' mean frequency, weighted by what each adds and taken over inverse squares, is 201 cm⁻¹.", "The lowest optical vibration's kinetic energy is 81% La and 12% O, and the highest one's 81% O and 19% Cu.", "The structure's symmetry forbids piezoelectricity.", "The remaining notes are on the crystal's structure and ground state.", "The crystal lies 23 meV per atom above another structure of this formula, a measured one (COD 1551940) in space group R-3c."]}, "run_times": {"this_property": ["r²SCAN DFPT Γ-point phonons, permittivity and Born charges with their ground state (20 atoms, 80 k-points, further k-points of its own for the field's response): 1.9 min on 16 vCPUs (Intel Xeon)."]}}